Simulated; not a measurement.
{"formula": "TeO2", "space_group": "C2", "property": "band gap", "method": {"name": "HSE06, without phonons or spin–orbit coupling, but for the values that name the coupling", "program": "dft"}, "notes": ["HSE06's band edges were sought on its k-mesh, at points where the ground state's bands lie at or near their edges, and where its own levels pointed to a narrower gap. So a place that symmetry doesn't fix is usually taken from those bands, and is only rough.", "The change that spin–orbit coupling makes to the gap is from HSE06 made self-consistent with it.", "Coordinates of k are in the reciprocal axes of the conventional cell."], "structure": {"cell": {"a": 7.683, "b": 4.657, "c": 5.363, "beta": 95.55}, "sites": [["Te", "4c", 0.1365, 0, 0.2728], ["O", "2a", 0, 0.7901, 0], ["O", "2b", 0, 0.7952, 0.5], ["O", "4c", 0.1959, 0.214, 0.6871]], "relaxed_in": "r²SCAN", "starting_structure": "a calculated one from the Alexandria database"}, "values": {"band_gap_eV": 4.32, "gap_type": "indirect, but nearly direct", "valence_top_at": "zone-boundary point k = (0, 0, 0.5)", "conduction_bottom_at": "near k = (0.26, 0, 0.46)", "least_direct_gap_eV": 4.35, "least_direct_gap_at": "zone-boundary point k = (0, 0, 0.5)", "band_gap_with_spin_orbit_eV": 4.22, "gap_type_with_spin_orbit": "indirect", "least_direct_gap_with_spin_orbit_eV": 4.29}, "measured": ["Measured on TeO2 (amorphous): optical gap 3.44 eV.", "Measured on TeO2 (α, P41212): optical gap 3.75 eV.", "Measured on TeO2 (alpha-TeO2 (paratellurite), P41212): smallest direct gap 3.79 eV (powder, diffuse reflectance spectroscopy)."], "ground_state": {"method": "r²SCAN", "program": "dft", "energy_above_hull_meV_per_atom": 35, "band_gap_eV": 3.5, "band_gap_with_spin_orbit_eV": 3.4, "magnetic_order": "none"}, "notes_on_the_results": {"notes": ["At their nearest, the two edges' k-points lie 0.21 Å⁻¹ apart.", "The remaining notes are on the crystal's structure and ground state.", "The crystal lies 35 meV per atom above another structure of this formula, a measured one (COD 1520934) in space group P2_12_12_1.", "Another structure of this formula, a measured one (COD 1530871) in space group P4_32_12, lies 34 meV per atom below the crystal."], "on_the_method": {"known_error": "In our tests on crystals other than halides to which it gave 4 to 6 eV, HSE06 missed 14 measured band gaps by 0.4 eV on average, nearly always too narrow, and 28 edges of absorption by as much, either way."}}, "run_times": {"this_property": ["HSE06 single point with band energies, 2 runs (6 atoms): 10 s (36 k-points, bands at 2 k-points) and 13 s (75 k-points, bands at 5 k-points) on 16 vCPUs (AMD EPYC).", "HSE06+SOC single point with band energies (6 atoms, 36 k-points, bands at 2 k-points): 47 s on 16 vCPUs (AMD EPYC).", "Together these used 19 vCPU-minutes."]}}